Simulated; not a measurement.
{"formula": "TiTaMnCo", "space_group": "P4mm", "property": "magnetocrystalline anisotropy and orbital moments", "method": {"name": "r²SCAN with spin–orbit coupling, in the projected form, by second variation, summed by tetrahedra", "program": "dft", "known_error": "On 20 ferromagnetic metals in our tests, given their measured structures and orders, it had the measured easy direction for 16 and the anisotropy constant within a factor of two for 10, but another order can reverse its sign. r²SCAN has no unique form for spins that can tilt. On 60 random magnets with small cells, in the DFT code but with smearing, older PAW data and coarser k-meshes, the spin–orbit part in its multicollinear form, which we trust less, differed from the projected form's by a median of 21%, and had the other sign for 6. In the projected form, second variation came within 10% of self-consistent runs for 56 of the 58 of those that had both."}, "notes": ["With so heavy an element, second variation can be a third off a self-consistent result.", "The anisotropy is for 0 K, and includes the dipolar energy. We haven't tested the orbital moments against measurements.", "The remaining notes are on the crystal's structure and ground state.", "r²SCAN puts the magnetic metals Cr, Fe and Co too low in energy beside many of their compounds, so one that has been made can seem unstable, most of all where that element is among its competing phases.", "r²SCAN can give a metal moments that are too large, or that the real one lacks, and can choose the wrong order."], "structure": {"cell": {"a": 3.027, "c": 5.986}, "sites": [["Ti", "1a", 0, 0, 0], ["Ta", "1a", 0, 0, 0.4903], ["Mn", "1b", 0.5, 0.5, 0.2445], ["Co", "1b", 0.5, 0.5, 0.7495]], "relaxed_in": "r²SCAN", "starting_structure": "a calculated one from the Alexandria database"}, "values": {"anisotropy_constant_MJ_per_m3": -0.48, "anisotropy_energy_meV_per_magnetic_atom": -0.16, "easy_plane_at_right_angles_to": "c", "direction_is_clear_of_the_k_point_error": true, "field_that_turns_it_out_of_the_plane_T": 5.6, "spin_magnetisation_T": 0.21, "orbital_moments_μB": {"spins along c": {"Ti": 0.005, "Co": 0.061}, "spins along a": {"Ti": -0.014, "Co": 0.06}}}, "ground_state": {"method": "r²SCAN", "program": "dft", "energy_above_hull_meV_per_atom": 45, "magnetic_order": "ferromagnetic"}, "notes_on_the_results": {"notes": ["Spin–orbit coupling is added to the collinear state by second variation. In r²SCAN the spin moments within atomic spheres are Mn −0.16, Co 1.38 μB.", "The spins lie in the plane at right angles to c. Along c they cost 0.164 meV per magnetic atom more, so K = −0.48 MJ/m³, to within about 0.22 from the k-points and how they are summed.", "In meV per magnetic atom, the energy along a less that along c is made of −0.111 from spin–orbit coupling in second variation with smearing, −0.040 from removing the smearing and −0.013 from the dipolar fields between the atoms (without a sample's shape). Half the change in each element's spin–orbit energy is Ti +0.056, Ta −0.157, Mn −0.026, Co +0.001. That splits what two elements cause together equally between them, and would add up to the first part if second order were exact.", "Orbital moments are means over a site's atoms, projected on orthogonalised (Löwdin) atomic orbitals, in second variation, and positive where parallel to the atom's spin.", "As a magnet it has no easy axis, and so no magnetic hardness.", "The dipolar part is summed over the spin density of the run without spin–orbit coupling. It leaves out each atom's field on itself, taking an atom to be all the points that lie nearest to it. With touching spheres as the atoms, it would be −0.012 meV per magnetic atom, in place of −0.013.", "In its projected form, r²SCAN sees the spin density only along the direction that is being tested, so a tilt of the spins away from that direction has no exchange field.", "The finest k-mesh has 23,328 points. The directions' energies are summed on it by tetrahedra, which have no smearing but converge more slowly with the k-mesh. The density, the spin and orbital moments and the elements' shares have a Gaussian smearing of 0.1 eV. The PAW data and the cutoff, of 561 eV, are the defaults of the DFT code."]}, "run_times": {"this_property": ["r²SCAN single point (4 atoms, 864 k-points, spin-polarised): 25 s on 4 vCPUs (Intel Xeon).", "NumPy and SciPy, dipolar sum over the spin density: 2 s on 4 vCPUs (Intel Xeon).", "r²SCAN single point with force-theorem magnetic anisotropy, continued from the converged state, 2 runs (4 atoms, 864 k-points, spin-polarised): 3.1 min (6,912-point k-mesh for the non-self-consistent bands) and 5.7 min (23,328-point k-mesh for the non-self-consistent bands) on 4 vCPUs (Intel Xeon).", "Together these used 37 vCPU-minutes."]}}